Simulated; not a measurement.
{"formula": "Ta2Ni9Cu", "space_group": "P4/mmm", "property": "Bader charges", "method": {"name": "r²SCAN, with Bader's analysis of the density", "program": "our DFT code", "known_error": "In our tests on over 100 crystals, our DFT code's and VASP's mean charges of an element differed by 0.01 e in the median, and by about 0.3 e at most, in perchlorates, where our DFT code's match a calculation with all the electrons."}, "notes": ["Sites are numbered by element in the order of the structure's list, and are given only where an element's atoms differ by 0.05 e or more.", "A Bader charge is not an oxidation state: in a salt it's usually smaller, and in an alloy it also counts how the atoms share the space.", "Our own script averages the atoms' charges, and gives any maximum of the density on a bond between two like atoms of a non-metal or metalloid to those atoms.", "Electrons between the atoms, as in an electride, count as an atom's unless the density has a maximum there.", "The values leave out spin–orbit coupling."], "caution": "The crystal's structure or ground state is in some doubt; see the notes after the results.", "structure": {"cell": {"a": 3.605, "c": 10.676}, "sites": [["Ta", "2g", 0, 0, 0.3228], ["Ni", "1c", 0.5, 0.5, 0], ["Ni", "2e", 0, 0.5, 0.5], ["Ni", "2h", 0.5, 0.5, 0.3325], ["Ni", "4i", 0, 0.5, 0.1617], ["Cu", "1a", 0, 0, 0]], "relaxed_in": "r²SCAN", "starting_structure": "a calculated one from the Alexandria database"}, "values": {"mean_charges_e": {"Ta": 1.36, "Ni": -0.3, "Cu": 0.02}, "charges_of_unlike_sites_e": {"Ni1": -0.04, "Ni2": -0.41, "Ni3": -0.43, "Ni4": -0.25}, "mean_basin_volumes_Å3": {"Ta": 12.2, "Ni": 11.5, "Cu": 10.9}}, "ground_state": {"method": "r²SCAN", "program": "our DFT code", "energy_above_hull_meV_per_atom": 14, "magnetic_order": "ferromagnetic", "kind_of_order_is_decided_in_this_method": false}, "notes_on_the_results": {"notes": ["The remaining notes are on the crystal's structure and ground state.", "The magnetic order is undecided, since the lowest states are too close to rank with confidence. DFT often gives a metal weak moments that the real one lacks, so this one's may not be real."]}, "run_times": {"this_property": ["Our DFT code, r²SCAN single point with Bader charges (12 atoms, 600 k-points, spin-polarised): 54 s on 16 vCPUs (AMD EPYC)."]}}